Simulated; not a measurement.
{"formula": "SrAu2F8", "space_group": "Pnnm", "property": "band gap", "method": {"name": "HSE06, without phonons or spin–orbit coupling, but for the values that name the coupling", "program": "dft", "known_error": "In our one test on a compound with trivalent Cu, Ag or Au, the mixed-valent AgO, HSE06's gap was a few tenths of an eV narrower than the measured one, though it often overstates other metals' gaps between d levels."}, "notes": ["If this gap lies between the filled and the empty d levels of Au, excitations within that shell can absorb light far below it.", "HSE06's band edges were sought on its k-mesh, at points where the ground state's bands lie at or near their edges, and where its own levels pointed to a narrower gap. So a place that symmetry doesn't fix is usually taken from those bands, and is only rough.", "The change that spin–orbit coupling makes to the gap is from HSE06 made self-consistent with it.", "Coordinates of k are in the reciprocal axes of the conventional cell."], "caution": "The crystal's structure or ground state is in some doubt; see the notes after the results.", "values": {"band_gap_eV": 4.74, "gap_type": "indirect, but nearly direct", "valence_top_at": "near k = (0, 0, 0.33)", "conduction_bottom_at": "zone-boundary point k = (0, 0, 0.5)", "least_direct_gap_eV": 4.76, "least_direct_gap_at": "near k = (0, 0, 0.42)", "band_gap_with_spin_orbit_eV": 4.56, "gap_type_with_spin_orbit": "indirect", "least_direct_gap_with_spin_orbit_eV": 4.6}, "structure": {"cell": {"a": 5.497, "b": 11.499, "c": 5.823}, "sites": [["Sr", "2a", 0, 0, 0], ["Au", "4g", 0.1814, 0.3028, 0], ["F", "8h", 0.1622, 0.1799, 0.2258], ["F", "8h", 0.1985, 0.4219, 0.2327]], "relaxed_in": "r²SCAN", "starting_structure": "a guess, made by putting other elements into another crystal's structure, and relaxing or resizing it with learned potentials"}, "ground_state": {"method": "r²SCAN", "program": "dft", "energy_above_hull_meV_per_atom": 20, "band_gap_eV": 3.05, "band_gap_with_spin_orbit_eV": 2.85, "magnetic_order": "none"}, "notes_on_the_results": {"notes": ["At their nearest, the two edges' k-points lie 0.18 Å⁻¹ apart.", "In hindsight, the test on AgO probably shows no error of HSE06's.", "The remaining notes are on the crystal's structure and ground state.", "The crystal's relaxation began in space group P2_1/c with 22 atoms in the primitive cell, and ended within 0.03 Å of the higher symmetry of space group Pnnm.", "The crystal lies 20 meV per atom above another structure of this formula, one built by analogy with a form of BaAu₂F₈, in space group I-4."]}, "run_times": {"this_property": ["HSE06 single point with band energies, 2 runs (22 atoms): 12 s (12 k-points, bands at 3 k-points) and 21 s (18 k-points, bands at 7 k-points) on 16 vCPUs (AMD EPYC).", "HSE06+SOC single point with band energies (22 atoms, 12 k-points, bands at 3 k-points): 66 s on 32 vCPUs (AMD EPYC).", "Together these used 44 vCPU-minutes."]}}